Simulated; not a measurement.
{"material": "monolayer arsenene on Td-MoTe₂", "family": "contacts to monolayer semiconductors", "design": {"channel": "arsenene", "contact": "Td-MoTe2", "face": null}, "system": "monolayer arsenene on Td-MoTe₂", "channel": "arsenene", "contact": "Td-MoTe₂", "contact_structure": "Td, of 1T′ sheets", "contact_face": "(001)", "method": "One unstrained sheet on a slab of the contact, relaxed in r²SCAN+rVV10 by our DFT code, with 0.1 eV of Gaussian smearing, from a structure that the learned potential PET-MAD had chosen and relaxed. The free sheet's HSE06 band edges, with spin–orbit shifts from r²SCAN in VASP, are placed by the electrostatic potential at the sheet's innermost atoms. The values are the cells' weighted mean.", "check_against_measurements": {"summary": "Against published spectra of 18 monolayers on clean conductors (such as those of Bruix et al.), hole barriers were 0.20 eV off (root mean square, and 0.64 at worst), and the change from one channel to another 0.13 eV off, while three monolayer transistors' electron barriers (Xing et al. and Liu et al.) were 0.16 to 0.63 eV under the calculated ones. The change from one contact to another is much less sure: in those spectra it was 0.23 eV off, no better than predicting no change (0.20), and in devices, mostly of thicker flakes that were calculated as one sheet, it was 0.34 eV off against 0.42, a gain that rests on one laboratory's series, with only 5 of 14 large calculated changes measured at half their size or more. One more measured contact gave no result, as its relaxation didn't settle. A later comparison, with one spectrum each of MoSSe, WSSe, PtTe₂, phosphorene, arsenene and PbI₂ (such as that of Sakano et al.), was worse: their hole barriers were 0.38 eV off (0.73 for phosphorene), and a change of channel 0.41 eV, against 0.73 for predicting none. Beyond those, only the dichalcogenides of Mo and W, PtSe₂, InSe and GaSe were compared. The other properties, the metallic compounds and most of the other contacts weren't.", "properties": {"electron barrier": {"bar": "missed, with an error of 0.23 eV in a change of contact in spectra, against 0.20 for predicting no change, though it met the bar in devices and, over all the spectra, for a change of channel", "least_change_taken_as_resolved": "0.45 eV"}, "hole barrier": {"bar": "missed, with an error of 0.23 eV in a change of contact in spectra, against 0.20 for predicting no change, though it met the bar in devices and, over all the spectra, for a change of channel", "least_change_taken_as_resolved": "0.45 eV"}}, "failed": {"a barrier's change between two contacts, against spectra": "an error in a change of 0.23 eV, against a bar of 0.40 and 0.20 for predicting no change, though it beat that against devices"}}, "limits": "This is an ideal, clean and static contact to an undoped sheet, unlike a metal that is evaporated straight onto one. The free sheet's edges are moved rigidly, which leaves out the contact's screening of the gap and the mixing of their states. Barriers read from transistors can be far lower. Only pure Fe, Co and Ni have spin, and no charge density wave is looked for, though a contact's free top layer can relax into one. The sheet can shift one thin slab's work function by up to about 0.3 eV.", "definitions": "The electron barrier is the sheet's conduction edge less the Fermi level, and the hole barrier the Fermi level less its valence edge. The spacing is between the two facing planes of atoms. The work of separation parts the two without letting either relax.", "free_sheet": {"structure": "buckled honeycomb", "lattice_A": [3.559, 3.559], "ionisation_energy_eV": 5.683, "electron_affinity_eV": 3.578}, "values": {"electron_barrier_eV": 1.211, "hole_barrier_eV": 0.894, "work_function_of_slab_underside_eV": 4.831, "vacuum_level_change_on_adding_sheet_eV": -0.024, "rigid_work_of_separation_J_per_m2": 0.273, "spacing_between_outer_planes_A": 3.223}, "cells": [{"contact_thickness": "2 layers", "contact_strains": [0.0192, -0.0248], "area_A2": 43.89, "weight": 1, "values": {"electron_barrier_eV": 1.211, "hole_barrier_eV": 0.894, "work_function_of_slab_underside_eV": 4.831, "vacuum_level_change_on_adding_sheet_eV": -0.024, "rigid_work_of_separation_J_per_m2": 0.273, "spacing_between_outer_planes_A": 3.223}, "largest_force_eV_per_A": 0.023, "structure_from_learned_potential": {"cell_A": [[7.119, 0.0, 0.0], [-3.559, 6.165, 0.0], [0.0, 0.0, 30.117]], "symbols": ["As", "As", "As", "As", "As", "As", "As", "As", "Te", "Te", "Te", "Te", "Mo", "Mo", "Mo", "Mo", "Te", "Te", "Te", "Te", "Te", "Te", "Te", "Te", "Mo", "Mo", "Mo", "Mo", "Te", "Te", "Te", "Te"], "positions_A": [[3.534, 1.862, 21.728], [5.313, 2.878, 23.117], [1.756, 4.936, 21.748], [3.534, 5.974, 23.114], [7.094, 1.862, 21.728], [8.872, 2.878, 23.117], [5.315, 4.936, 21.748], [7.094, 5.974, 23.114], [0.002, -0.257, 18.4], [3.561, -0.257, 18.4], [5.343, 2.802, 17.842], [1.783, 2.802, 17.841], [5.342, 0.362, 16.448], [1.782, 0.362, 16.448], [3.562, 4.303, 16.243], [0.002, 4.303, 16.243], [0.003, 1.861, 14.867], [3.562, 1.861, 14.867], [1.784, 4.914, 14.278], [-1.775, 4.914, 14.278], [5.339, 1.788, 11.135], [1.78, 1.788, 11.135], [3.559, 4.9, 10.538], [0.0, 4.9, 10.538], [0.0, 1.157, 9.17], [3.559, 1.157, 9.17], [-1.78, 3.375, 8.958], [1.78, 3.375, 8.958], [1.78, 5.795, 7.564], [-1.78, 5.795, 7.564], [0.0, 2.753, 7.0], [3.559, 2.753, 7.0]]}, "structure_after_dft": {"cell_A": [[7.119, 0.0, 0.0], [-3.559, 6.165, 0.0], [0.0, 0.0, 30.117]], "symbols": ["As", "As", "As", "As", "As", "As", "As", "As", "Te", "Te", "Te", "Te", "Mo", "Mo", "Mo", "Mo", "Te", "Te", "Te", "Te", "Te", "Te", "Te", "Te", "Mo", "Mo", "Mo", "Mo", "Te", "Te", "Te", "Te"], "positions_A": [[3.547, 1.901, 21.569], [5.327, 2.907, 22.961], [1.768, 4.962, 21.592], [3.548, 6.01, 22.949], [7.107, 1.901, 21.569], [8.886, 2.907, 22.961], [5.327, 4.962, 21.592], [7.107, 6.01, 22.949], [-0.006, -0.27, 18.357], [3.553, -0.27, 18.358], [5.333, 2.774, 17.79], [1.774, 2.775, 17.788], [5.332, 0.332, 16.419], [1.774, 0.333, 16.418], [3.556, 4.279, 16.199], [-0.008, 4.279, 16.2], [-0.007, 1.836, 14.849], [3.554, 1.836, 14.848], [1.774, 4.885, 14.253], [-1.785, 4.887, 14.251], [5.339, 1.788, 11.257], [1.78, 1.788, 11.257], [3.559, 4.9, 10.656], [0.0, 4.9, 10.656], [0.0, 1.157, 9.311], [3.559, 1.157, 9.311], [-1.78, 3.375, 9.087], [1.78, 3.375, 9.087], [1.78, 5.795, 7.723], [-1.78, 5.795, 7.723], [0.0, 2.753, 7.146], [3.559, 2.753, 7.146]]}}], "run_times": ["starting structure from the learned potential PET-MAD (32 atoms): 23 s on 16 vCPUs (Intel Xeon).", "r²SCAN+rVV10 relaxation in our DFT code (32 atoms): 170 s on 16 vCPUs (AMD EPYC).", "r²SCAN+rVV10 single point in our DFT code (32 atoms): 105 s on 16 vCPUs (AMD EPYC).", "r²SCAN+rVV10 single points on the whole and its two parts in our DFT code (32 atoms): 124 s on 16 vCPUs (Intel Xeon)."]}